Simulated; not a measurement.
{"formula": "ZnS", "space_group": "F-43m", "property": "point defect", "of": {"defect": "interstitial Zn"}, "method": {"name": "r²SCAN supercell at one k-point, searched from several starting structures in PBEsol, corrected for its size, and set against HSE06's band edges, with the energies of the states that are stable or nearly so from a larger supercell of 128 atoms", "program": "VASP 6.6.1, with our DFT code for the band edges and the permittivity, and pydefect 0.10.1 for the correction", "known_error": "This sort of defect wasn't checked systematically, but donors' levels deeper than 0.1 eV were 0.4 eV from measured ones on average, and anion vacancies' 0.6 eV; formation energies were 0.5 eV off for Schottky and Frenkel pairs, nearly all in halides, and a like calculation of neutral oxygen vacancies was 0.8 eV off; those tests had no larger supercell."}, "notes": ["Charges from +2 to 0 were calculated, in a supercell of 54 atoms whose images lie 11.4 Å apart. There, at one mean-value k-point, away from Γ, VASP relaxed eight defect structures with PBEsol, and then, with r²SCAN, the best at each charge that the defect held. A relaxation stops, often at its first step in the second functional, once it is predicted to gain under 4 meV more in the first or 8 meV in the second, and that gain is counted. One that runs out of steps may have up to 50 meV left. The size correction (after Kumagai and Oba) uses a static permittivity of 8.5.", "The remaining notes are on the crystal's structure and ground state.", "The gap in r²SCAN is typically 20 to 30% too narrow, by our tests."], "caution": "Some of these results are doubtful; see the notes after them.", "structure": {"cell": {"a": 5.39}, "sites": [["Zn", "4a", 0, 0, 0], ["S", "4c", 0.25, 0.25, 0.25]], "relaxed_in": "r²SCAN", "starting_structure": "a measured one from the Crystallography Open Database"}, "values": {"host_band_gap_eV": 3.37, "stable_charges": null, "transition_levels": [{"charges": "+2/+1", "above_valence_band_eV": null, "below_conduction_band_eV": null}, {"charges": "+1/0", "above_valence_band_eV": null, "below_conduction_band_eV": null}], "formation_energy_with_fermi_level_at_valence_band_top_eV": {"+2": -1.25, "+1": null, "0": 3.92}, "formation_energy_with_fermi_level_in_mid_gap_eV": null, "growth_for_these_energies": {"favours_the_defect": "most", "chemical_potentials_from_elements_at_0_K_eV": {"Zn": 0.0}, "in_equilibrium_with": ["elemental Zn"]}, "opposite_growth": {"chemical_potentials_from_elements_at_0_K_eV": {"Zn": -1.96}, "in_equilibrium_with": ["elemental S"], "adds_to_formation_energy_eV": 1.96}, "unpaired_electrons": {"+2": 0, "+1": 1, "0": 0}}, "ground_state": {"method": "r²SCAN", "program": "our DFT code", "energy_above_hull_meV_per_atom": 0, "magnetic_order": "none"}, "notes_on_the_results": {"notes": ["Aligned by the mean electrostatic potential, HSE06's valence-band top lies 0.46 eV below r²SCAN's, and its conduction-band bottom 0.20 eV above r²SCAN's, whose gap is 2.71 eV with the supercell's settings. Unless it is said below, a deep level stays put while those edges move, so its depth changes by that edge's shift.", "With r²SCAN, VASP also relaxed the states that are stable or nearly so in a larger supercell, of 128 atoms whose images lie 15.2 Å apart, and corrected them likewise. That changed their energies by −0.04 eV at +2, −0.02 eV at +1, +0.02 eV at +1 with the electron trapped, +0.02 eV at +1 with the electron trapped in another way and −0.08 eV at 0. The results include those changes, while the structures, the relaxation that follows a capture and any other state's energy are the first cell's. Counting from the valence-band top, the first cell alone gave (+2/+1) at 2.42 eV; (+1/0) unsettled at 2.80 eV. Not all of that is settled.", "The charges' crossing (+2/0) lies 2.59 eV above the valence-band top.", "At a charge of +2, it has 4 S at 2.34 Å and 1 Zn at 2.84 Å. At a charge of 0, it has 4 Zn at 2.44 Å and 6 S at 2.75 to 2.86 Å. At a charge of +1 the defect has the localised electron. 34% of its orbital is on one Zn, with 19% in all on two S and 15% in all on two more Zn, up to 4.8 Å away. The first Zn's 4 bonds to S, of 2.34 Å, lengthen by between 0.08 and 0.11 Å.", "The following capture's numbers are only for information, and aren't settled, since the energy of one of its two charges isn't. At a charge of +1 the defect can capture a hole from the valence-band top, which frees 2.47 eV. The atoms then move, by 2.7 amu^½ Å in mass-weighted distance, and give 0.67 eV to phonons, so the emission peaks at 1.80 eV. Of that relaxation, 0.16 eV is the correction for the cell's size, mostly for the ions' polarisation beyond it. The motion and its forces are only those within the cell. By the forces that set off that motion, the phonons' mean energy is 36 meV, and so the Huang–Rhys factor is 19. That makes the band 0.36 eV wide at half its height in the cold, and 0.47 eV at 300 K. The two states' parabolas cross 1.2 eV up, which is the classical barrier to capture without light. Any error in HSE06's gap passes into these energies.", "No run was made at a negative charge, since the search stops where PBEsol shows no level of the defect's own for more electrons, so such a state isn't ruled out.", "At a charge of +1 the electron is loosely trapped. In our tests such ones came out up to 1.1 eV deeper than in HSE06, so that charge's energy and levels aren't settled. That charge may be the lowest in mid-gap, so the energy there isn't settled.", "These numbers aren't settled, and are only for information. The charges that came out stable are +2, +1 and 0. With the Fermi level at the valence-band top, the formation energy came out at 1.23 eV at a charge of +1. A localised carrier's energy is from an orbital of the distorted cell without it, and moves with its band edge from r²SCAN to HSE06. Counted from the valence-band top, the runs put the level (+2/+1) at 2.47 eV and the level (+1/0) at 2.70 eV. In mid-gap the formation energy came out at 2.12 eV.", "With the Fermi level less than 0.62 eV above the valence-band top its energy is below zero, so it would form until it had pushed the Fermi level back.", "Only the nearest neighbours are listed, so longer bonds may be left out. HSE06 often makes so wide a gap too narrow, by a few tenths of an eV or, in the widest, by over 2 eV, so levels may lie further from one edge or both than is given, and one just inside the true gap may be missed. The edges' error also passes into the formation energies of charged states, and of those with a shallow or localised carrier."]}, "run_times": {"this_property": ["Our DFT code, r²SCAN single point (2 atoms, 6×6×6 k-mesh): 4 s on 4 vCPUs (AMD EPYC).", "Our DFT code, HSE06 single point (2 atoms, 6×6×6 k-mesh): 4 s on 16 vCPUs (AMD EPYC).", "Our DFT code, r²SCAN single point with band energies (2 atoms, 432 k-points, bands at 4 k-points): 3 s on 4 vCPUs (AMD EPYC).", "Our DFT code, r²SCAN DFPT Γ-point phonons, permittivity and Born charges with their ground state (2 atoms, 7×7×7 k-mesh, 7×7×7 k-mesh for the density and further k-points of its own for the field's response): 7 s on 4 vCPUs (AMD EPYC).", "pydefect, finite-size charge corrections, 17 runs: 2 to 3 s each on 4 vCPUs, summing to 42 s.", "Its runs, timed or not, include those on the perfect crystal, and any on an element, but not those behind its hull of competing phases."]}}